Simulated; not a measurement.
{"formula": "MgTe2O5", "space_group": "Pbcn", "property": "point defect", "of": {"defect": "Te on Mg's site"}, "method": {"name": "r²SCAN supercell at one k-point, searched from several starting structures in PBEsol, relaxed in VASP, given its energies by single points in our DFT code, corrected for its size, and set against HSE06's band edges", "program": "VASP 6.6.1 for the supercells' structures, with our DFT code for their energies, our DFT code for the band edges and the permittivity, and pydefect 0.10.1 for the correction", "known_error": "This sort of defect wasn't checked systematically, but donors' levels deeper than 0.1 eV were 0.4 eV from measured ones on average, and anion vacancies' 0.6 eV; formation energies were 0.5 eV off for Schottky and Frenkel pairs, nearly all in halides, and a like calculation of neutral oxygen vacancies was 0.8 eV off. All those tests but the oxygen vacancies' had VASP's energies for the supercells, and not our DFT code's. The cells weren't relaxed again in our DFT code, which would usually change the energies only slightly. A capture's relaxation and emission peak are more sensitive to that."}, "notes": ["Charges from +4 to −2 were calculated, in a supercell of 128 atoms whose images lie 12.9 Å apart. There, at one mean-value k-point, away from Γ, VASP relaxed 27 defect structures with PBEsol, and then, with r²SCAN, the best at each charge that the defect held. A relaxation stops, often at its first step in the second functional, once it is predicted to gain under 4 meV more in the first or 8 meV in the second, and that gain is counted. One that runs out of steps may have up to 50 meV left. The size correction (after Kumagai and Oba) uses a static permittivity of 8 to 21 by axis.", "The remaining notes are on the crystal's structure and ground state.", "The gap in r²SCAN is typically 20 to 30% too narrow, by our tests."], "caution": "Some of these results are doubtful; see the notes after them.", "values": {"host_band_gap_eV": 3.37, "stable_charges": null, "transition_levels": [{"charges": "+2/0", "above_valence_band_eV": null, "below_conduction_band_eV": null}, {"charges": "0/-1", "above_valence_band_eV": null, "below_conduction_band_eV": null}, {"charges": "-1/-2", "above_valence_band_eV": 1.79, "below_conduction_band_eV": 1.58}], "formation_energy_with_fermi_level_at_valence_band_top_eV": {"+2": -0.88, "+1": 1.5, "0": null, "-1": 4.38, "-2": 6.16}, "formation_energy_with_fermi_level_in_mid_gap_eV": null, "growth_for_these_energies": {"favours_the_defect": "most", "chemical_potentials_from_elements_at_0_K_eV": {"Te": 0.0, "Mg": -4.98}, "in_equilibrium_with": ["the phases into which the crystal would decompose, in its place", "elemental Te", "solid TeO₂ from the Materials Project", "solid Mg₂Te₃O₈ from the Materials Project"]}, "opposite_growth": {"chemical_potentials_from_elements_at_0_K_eV": {"Te": -0.97, "Mg": -5.46}, "in_equilibrium_with": ["the phases into which the crystal would decompose, in its place", "O₂ gas at 1000 K and 1 bar", "solid TeO₂ from the Materials Project", "solid Mg₂Te₃O₈ from the Materials Project"], "adds_to_formation_energy_eV": 0.49}, "unpaired_electrons": {"+2": 0, "0": 0, "-1": 1, "-2": 0}, "capture_of_a_carrier": {"charge_before": -2, "captures": "hole", "zero_phonon_line_eV": 1.79, "relaxation_energy_eV": 0.78, "mean_phonon_energy_meV": 47, "huang_rhys_factor": null, "classical_barrier_to_nonradiative_capture_eV": 0.33, "emission_peak_if_radiative_eV": 1.01, "emission_width_at_300_K_eV": 0.53}}, "structure": {"cell": {"a": 7.291, "b": 10.697, "c": 5.988}, "sites": [["Mg", "4c", 0, 0.0574, 0.25], ["Te", "8d", 0.1347, 0.3455, 0.009], ["O", "4c", 0, 0.4372, 0.25], ["O", "8d", 0.1485, 0.066, 0.5504], ["O", "8d", 0.1897, 0.2051, 0.1832]], "relaxed_in": "r²SCAN", "starting_structure": "a measured one from the Crystallography Open Database"}, "ground_state": {"method": "r²SCAN", "program": "our DFT code", "energy_above_hull_meV_per_atom": 10, "magnetic_order": "none"}, "notes_on_the_results": {"notes": ["Aligned by the mean electrostatic potential, HSE06's valence-band top lies 0.41 eV below r²SCAN's, and its conduction-band bottom 0.24 eV above r²SCAN's, whose gap is 2.72 eV with the supercell's settings. These values leave out spin–orbit coupling, which narrows the ground state's gap by 0.05 eV. Unless it is said below, a deep level stays put while those edges move, so its depth changes by that edge's shift.", "The formation energies and levels are from single points in our DFT code with r²SCAN, at the same k-point, on the structures that VASP relaxed: the perfect cell's and the defect's at charges of +2, +1, 0, −1 and −2. The elements' energies are our DFT code's too, as the chemical potentials are. The structures, the spins, the orbitals that decide which states count and the relaxation that follows a capture are VASP's. So are r²SCAN's own gap and band edges above.", "At a charge of +2, it has 6 O at 2.07 to 2.25 Å, where Mg had 6 O at 2.08 to 2.14 Å. At a charge of −1, with one unpaired electron and 64% of the atoms' spin on one Te, it has 2 O at 2.17 Å, where Mg had 6 O at 2.08 to 2.14 Å (of which 4 O are now 2.74 to 3.42 Å away), and lies 1.3 Å off the site, and one O atom has moved 1.0 Å away from the defect's site. At a charge of −2, it has 2 O at 2.20 Å, where Mg had 6 O at 2.08 to 2.14 Å (of which 4 O are now 3.25 to 3.49 Å away), and lies 1.3 Å off the site, and 2 O atoms have moved 1.0 Å away from the defect's site.", "At a charge of 0 it or the atoms near it can rearrange, but the best such structure that was found misses being stable by 0.17 eV where it comes nearest: it has 4 O at 2.15 to 2.31 Å, where Mg had 6 O at 2.08 to 2.14 Å (of which 2 O are now 2.71 to 3.07 Å away), and lies 0.3 Å off the site, and one O atom has moved 1.7 Å away from the defect's site.", "These energies put the crystal 11 meV per atom above its competing phases of other formulas, which is within the functional's error, so it is taken as level with them, which narrows the chemical potentials' range or fixes them.", "At a charge of −2 the defect can capture a hole from the valence-band top, which frees 1.79 eV. The atoms then move, by 5.3 amu^½ Å in mass-weighted distance, and give 0.78 eV to phonons, so the emission peaks at 1.01 eV. Of that relaxation, 0.26 eV is the correction for the cell's size, mostly for the ions' polarisation beyond it. The motion and its forces are only those within the cell. By the forces that set off that motion, the phonons' mean energy is 47 meV, and so the Huang–Rhys factor is 16. That makes the band 0.45 eV wide at half its height in the cold, and 0.53 eV at 300 K. The two states' parabolas cross 0.33 eV up, which is the classical barrier to capture without light. Any error in HSE06's gap passes into these energies. Stiff modes rule the phonons' mean energy, and far softer ones the atoms' motion, so that Huang–Rhys factor can't be trusted. In our tests in GaN, this method's emission peaks were 0.15 to 0.9 eV too low.", "The closed shell at a charge of 0 came out unstable beside a stable open one, from whose structure it wasn't started. So a lower form or spin of it may have been missed, and its energy and levels aren't settled. That charge may be the lowest in mid-gap, so the energy there isn't settled.", "These numbers aren't settled, and are only for information. The charges that came out stable are +2, −1 and −2. With the Fermi level at the valence-band top, the formation energy came out at 2.80 eV at a charge of 0. Counted from the valence-band top, the runs put the level (+2/−1) at 1.75 eV. In mid-gap the formation energy came out at 2.49 eV.", "O₂ is taken as no richer than at 1000 K and 1 bar, and all else is at 0 K. With the Fermi level less than 0.44 eV above the valence-band top, or less than 0.29 eV below the conduction-band bottom, its energy is below zero, so it would form until it had pushed the Fermi level back.", "Only the nearest neighbours are listed, so longer bonds may be left out. HSE06 often makes so wide a gap too narrow, by a few tenths of an eV or, in the widest, by over 2 eV, so levels may lie further from one edge or both than is given, and one just inside the true gap may be missed. The edges' error also passes into the formation energies of charged states, and of those with a shallow or localised carrier."]}, "run_times": {"this_property": ["Our DFT code, r²SCAN single point (32 atoms, 24 k-points): 17 s on 4 vCPUs (AMD EPYC).", "Our DFT code, HSE06 single point with band energies (32 atoms, 24 k-points, bands at 1 k-point): 3.0 min on 16 vCPUs (AMD EPYC).", "Our DFT code, r²SCAN single point with band energies (32 atoms, 54 k-points, bands at 4 k-points): 11 s on 16 vCPUs (AMD EPYC).", "Our DFT code, r²SCAN DFPT Γ-point phonons, permittivity and Born charges with their ground state (32 atoms, 36 k-points, further k-points of its own for the field's response): 3.0 min on 16 vCPUs (Intel Xeon).", "pydefect, finite-size charge corrections, 28 runs: 2 to 4 s each on 4 vCPUs, summing to 68 s.", "Our DFT code, r²SCAN single point, 6 runs (128 atoms, 1 k-point): from 59 s to 3.0 min (spin-polarised, charged cell) on 4 vCPUs (Intel Xeon), summing to 10 min.", "Its runs, timed or not, include those on the perfect crystal, and any on an element, but not those behind its hull of competing phases."]}}